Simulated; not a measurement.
{"formula": "Sr3Hg2Sb4", "space_group": "C2/m", "property": "Mössbauer parameters", "of": {"nucleus": "121Sb"}, "method": {"name": "r²SCAN+rVV10", "program": "dft", "known_error": "In our tests its isomer shifts missed 16 measured ones by 0.5 mm/s on average, and its quadrupole couplings missed 83 measured ones of various elements, three of them Sb's, by 10% in the median."}, "notes": ["The parameters are for atoms at rest. Velocities are for the γ ray of 37.13 keV. The coupling is eQVzz, for the ground level's tabulated quadrupole moment Q of −543 mb (Stone, IAEA, INDC(NDS)-0833, 2021). A site's number counts its element's sites in the structure's order.", "The isomer shift is against InSb, from the density at the nucleus by a straight line that is fitted to the measured shifts of 16 sites. In our tests that line put InSb itself at +0.47 mm/s, and not at zero. How well it ranks similar crystals hasn't been tested.", "Spin–orbit coupling is left out, which can move the gradients at and beside Hg and Sb. In our tests it moved some heavy elements' by next to nothing, and Bi's in Bi₂Se₃ by over half.", "Where the asymmetry is near 1, the signs and Vzz's axis say little."], "values": {"sites": {"Sb1": {"isomer_shift_mm_per_s": 0.01, "quadrupole_coupling_mm_per_s": 7.21, "Vzz_1e21_V_per_m2": -16.5, "asymmetry": 0.66, "Vzz_axis": "at 81° to its shortest bond (to Hg)"}, "Sb2": {"isomer_shift_mm_per_s": 0.03, "quadrupole_coupling_mm_per_s": 14.75, "Vzz_1e21_V_per_m2": -33.6, "asymmetry": 0.89, "Vzz_axis": "along b"}}, "mean_isomer_shift_mm_per_s": 0.02}, "structure": {"cell": {"a": 17.213, "b": 4.791, "c": 7.3, "beta": 112.52}, "sites": [["Sr", "2a", 0, 0, 0], ["Sr", "4i", 0.1404, 0, 0.6144], ["Hg", "4i", 0.3395, 0, 0.0154], ["Sb", "4i", 0.2098, 0, 0.2219], ["Sb", "4i", 0.4898, 0, 0.6823]], "relaxed_in": "r²SCAN+rVV10", "starting_structure": "a calculated one from the Open Quantum Materials Database"}, "ground_state": {"method": "r²SCAN+rVV10", "program": "dft", "energy_above_hull_meV_per_atom": 0, "magnetic_order": "none"}, "notes_on_the_results": {"notes": ["By Löwdin's projections, Sb1's valence shell holds 1.63 s and 4.01 p electrons, of which the p orbital along the axis of Vzz holds 1.41 electrons, and the two across it 1.30 each on average; Sb2's valence shell holds 1.56 s and 3.74 p electrons, of which the p orbital along the axis of Vzz holds 1.45 electrons, and the two across it 1.14 each on average. These counts move charge from anions to cations, so they compare only between sites with like neighbours, and to about 0.03 electron. In our tests such counts followed large changes of a gradient, but not always those of about 10%. In a few test crystals an s electron was worth about −19 mm/s of shift, and a p electron +1."]}, "run_times": {"this_property": ["r²SCAN+rVV10 single point with electric field gradients, 2 runs (9 atoms): 11 s (800 k-points) and 65 s (1,536 k-points) on 16 vCPUs.", "r²SCAN+rVV10 single point (9 atoms, 392 k-points): 35 s on 16 vCPUs (Intel Xeon).", "Together these used 30 vCPU-minutes."]}}